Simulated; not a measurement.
{"formula": "RaY2PdO5", "space_group": "P4/mbm", "property": "band gap", "method": {"name": "HSE06, without phonons or spin–orbit coupling, but for the values that name the coupling", "program": "dft", "known_error": "We have no test on such crystals, and in our tests on nine compounds of Pd, Pt or Ir without moments, none an oxide, fluoride or chloride, HSE06 missed the measured gap by 0.3 eV on average, either way."}, "notes": ["If this gap lies between the filled and the empty d levels of Pd, excitations within that shell can absorb light far below it.", "HSE06's band edges were sought on its k-mesh, at points where the ground state's bands lie at or near their edges, and where its own levels pointed to a narrower gap. So a place that symmetry doesn't fix is usually taken from those bands, and is only rough.", "The change that spin–orbit coupling makes to the gap is from HSE06 made self-consistent with it.", "Coordinates of k are in the reciprocal axes of the conventional cell.", "The remaining notes are on the crystal's structure and ground state.", "Nearly all the compounds of Ra from which the hull is built are copies of like elements' compounds, so a missing competing phase is likelier than usual."], "structure": {"cell": {"a": 6.57, "c": 5.903}, "sites": [["Ra", "2a", 0, 0, 0], ["Y", "4h", 0.1738, 0.6738, 0.5], ["Pd", "2d", 0, 0.5, 0], ["O", "2b", 0, 0, 0.5], ["O", "8k", 0.3613, 0.8613, 0.2613]], "relaxed_in": "r²SCAN", "starting_structure": "a guess, made by putting other elements into another crystal's structure, with its cell estimated from like compounds, by learned potentials and a fit to DFT's volumes"}, "values": {"band_gap_eV": 3.8, "gap_type": "indirect", "valence_top_at": "Z", "conduction_bottom_at": "near k = (0.33, 0.26, 0.5)", "least_direct_gap_eV": 3.94, "least_direct_gap_at": "near k = (0.17, 0.17, 0.46)", "band_gap_with_spin_orbit_eV": 3.8, "least_direct_gap_with_spin_orbit_eV": 3.94}, "ground_state": {"method": "r²SCAN", "program": "dft", "energy_above_hull_meV_per_atom": 3, "band_gap_eV": 2.43, "band_gap_with_spin_orbit_eV": 2.41, "magnetic_order": "none"}, "run_times": {"this_property": ["HSE06 single point with band energies, 2 runs (18 atoms): 14 s (3×3×3 k-mesh, bands at 3 k-points) and 20 s (36 k-points, bands at 7 k-points) on 32 vCPUs (Intel Xeon).", "HSE06+SOC single point with band energies (18 atoms, 3×3×3 k-mesh, bands at 3 k-points): 16 min on 32 vCPUs (Intel Xeon).", "Together these used 9.0 vCPU-hours."]}}